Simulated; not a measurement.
{"title": "SiH₂(g) + H* → SiH₃*, at a surface Si atom on H-covered 3C-SiC(001)-2×1", "sort": "insertion in a surface bond", "process": "epitaxy on 3C-SiC from the vapour, or its doping, pretreatment or contamination", "equation": "SiH₂(g) + H* → SiH₃*", "surface": "H-covered 3C-SiC(001)-2×1: rows of dimers, eight to a cell, on the face that ends in Si. Each dangling bond bears H. The site is a surface Si atom. In the equation, * marks a group on the surface.", "molecules": ["silylene"], "series": [{"series": "insertion in a surface bond, as the crystal changes (reaction: SiH₂(g) + H* → SiH₃*; face: (001)-2×1; cover of the other sites: H)", "what_changes": "the crystal", "here": "3C-SiC, at a surface Si atom"}, {"series": "insertion in a surface bond, as the reaction changes (crystal: 3C-SiC; face: (001)-2×1; cover of the other sites: H; at a surface Si atom)", "what_changes": "the reaction", "here": "SiH₂(g) + H* → SiH₃*"}], "method": {"slab": "The slab has 7 atomic layers, and was built at the bulk's r²SCAN+rVV10 lattice constants. Its lowest two layers are held, as is the underside's ending of H on dimers. The top's reconstruction and cover were chosen, and weren't tested against others. For this record DFT relaxed all but the 48 held atoms of the slab's 144 (Si₆₄C₄₈H₃₂), in a periodic cell of 12.31 by 12.31 Å at 90° (1.52 nm²) that is 25 Å high.", "dft": "Plane-wave PAW DFT in our DFT code, with a cutoff of 510 eV (around which the plane waves fade out), a 2×2 mesh of k-points shifted from Γ by 0.5 and 0.5 of a step, Gaussian smearing of 0.02 eV and a dipole correction. Each gas is one molecule in a box, at the same cutoff. Structures were converged on r²SCAN+rVV10's own forces, to 0.03 eV/Å unless a doubt says otherwise, by our optimiser, in which a learned potential only chooses the next point. Each energy is then a single point with a search for lower electronic states, magnetic ones included. The values in HSE06-D3(BJ), rev-vdW-DF2, RPBE and ωB97M-V are such single points on r²SCAN+rVV10's structures, and not those methods' own minima or saddles. RPBE has no dispersion term, so can put a state that dispersion binds, as it does a large adsorbed molecule, far too high.", "search": "Paths were searched with the potential PET-MAD (PET-MAD-S 1.6, learned from r²SCAN without spin), with D3(BJ) added. From 1 choice of reacting atoms it relaxed 104 poses with the bonds half made, tried to climb from 11 of them to saddles, and drove the bonds from 10 other starts, and found 19 paths, repeats included. 2 of the lowest paths were then tried in DFT. The record gives one that runs downhill from the gas if there is one, and otherwise the lowest, preferring those without side reactions. A lower path, or another reaction altogether, may exist. Any barrier between the gas and the path's start wasn't searched for in DFT.", "zero_point_terms": "They are harmonic, from the vibrations of 11 atoms at and around the reacting bonds, with all the others held. Each is for r²SCAN+rVV10's own states, and needn't suit a method whose value is between others.", "warnings": "The optimiser's points go through the program's interface for dynamics, which can warn of a trajectory's energy whenever the search jumps to an unrelated structure. A real change of electronic state at a given structure shows against its single point, and is then listed as a doubt."}, "known_errors": ["This sort of step hasn't been checked against measurements. Where 17 of our saddles' energies from the gas were set against experiments, mostly for small molecules on silicon and metals, r²SCAN+rVV10 was off by 0.38 eV on average (70% of their mean size), and too low in 16. On the same structures the error was 0.30 eV (55%) in rev-vdW-DF2, 0.28 eV (51%) in RPBE.", "In 94 random steps of this kind, a second search with two to four times the tries found a path more than 0.1 eV lower, or one with no barrier, in 6, where barriers averaged 1.0 eV. Six slower ones hadn't ended, and neither search can find a mechanism that wasn't among its routes.", "On our structures, mostly of non-metals, VASP's single points repeated 133 of r²SCAN+rVV10's barriers to 0.008 eV on average (1% of their mean size), and 159 reaction energies to 0.012 eV (1%). A finer k-mesh moved such values by under 0.01 eV on average (under 1%), and by 0.17 eV at most.", "Energies are electronic ones, extrapolated to no smearing, with no zero-point, thermal or entropy terms and no spin–orbit coupling. They hold for this slab and coverage, and the slab's size wasn't varied for this case."], "doubts": ["Some of these results are doubtful; see the notes after them."], "reacting_bonds": {"site_and_mechanism": "the Si atom enters the Si–H bond", "bonds_to_form": ["Si145–Si11", "Si145–H143"], "bonds_to_break": ["Si11–H143"]}, "outcome": "No barrier was found along this path. DFT followed it downhill to the reacted state. It starts 0.17 eV below the reactants apart, with the gas's nearest atom 3.0 Å from one of the surface's. The gas can also stay whole, as the adsorbed complex, and the barrier from that is unknown.", "values": [{"quantity": "barrier from the path's start to its end", "definition": "No saddle was found, in r²SCAN+rVV10. The other methods didn't test that.", "eV": {"r²SCAN+rVV10": 0.0}}, {"quantity": "adsorption energy", "definition": "The energy of the adsorbed complex less that of the reactants apart. It's negative where the gas binds, before it reacts. Only places near the reacting sites were searched.", "eV": {"r²SCAN+rVV10": -1.09, "HSE06-D3(BJ)": -1.21, "rev-vdW-DF2": -1.0, "RPBE": -0.54, "ωB97M-V": -0.88}, "agreement": "The slab's 4 methods with dispersion agree on the sign, and span 0.33 eV, or 30% of r²SCAN+rVV10's value. RPBE, without dispersion, has the same sign as r²SCAN+rVV10.", "zero_point_term_to_add_eV": {"r²SCAN+rVV10": 0.11}}, {"quantity": "reaction energy", "definition": "The energy of the path's end less that of the reactants apart. It's negative where the step releases energy. The product is the minimum in which this path ends, and may not be the lowest.", "eV": {"r²SCAN+rVV10": -2.71, "HSE06-D3(BJ)": -2.8, "rev-vdW-DF2": -2.48, "RPBE": -2.11, "ωB97M-V": -2.43}, "agreement": "The slab's 4 methods with dispersion agree on the sign, and span 0.37 eV, or 14% of r²SCAN+rVV10's value. RPBE, without dispersion, has the same sign as r²SCAN+rVV10.", "zero_point_term_to_add_eV": {"r²SCAN+rVV10": 0.14}}], "states": {"about": "All of these are r²SCAN+rVV10's, unless a key names another method. An atom's number is its place in the cell, and a bonded neighbour is any atom within about 1.3 times the sum of the covalent radii, which at a saddle can be a mere contact. Energies count from the surface before the step, with any arriving gas far away. Stiff vibrations are the harmonic ones above 1300 cm⁻¹, of the atoms around the reacting bonds alone. Bader's charges are left out where their basins were doubtful, and on a slab with covalent bonds between like atoms, where their signs can mislead. Löwdin's are on another scale, and are too positive by the electrons that their orbitals miss, as their mean shows. A slab's gap and edges are those of the whole thin slab at its k-points, surface states and underside included, so they aren't the material's own. Those points omit Γ, so they can overstate even the slab's gap, and serve only to compare states. Where a molecule has no bound empty level, its LUMO is a state of its box. The dipole is the whole cell's, and is positive where its positive end is on top.", "in_order": [{"state": "the surface before the step", "is": "a minimum", "lengths_Å": {"Si11–H143": 1.49}, "stiff_vibrations_per_cm": [2198, 2203], "bonded_neighbours_Å": {"Si11": "H143 1.49, C23 1.89, C27 1.89, Si12 2.38", "H143": "Si11 1.49"}, "loewdin_charges_e": {"Si11": 0.65, "H143": -0.08, "mean of all atoms": 0.04}, "gap_eV": {"r²SCAN+rVV10": 2.49, "HSE06-D3(BJ)": 3.03}, "band_edges_from_the_vacuum_eV": {"r²SCAN+rVV10": {"highest_filled": -5.5, "lowest_empty": -3.01}, "HSE06-D3(BJ)": {"highest_filled": -5.82, "lowest_empty": -2.79}}, "dipole_e_Å": 0.13}, {"state": "the arriving gas", "is": "a molecule of SiH₂", "stiff_vibrations_per_cm": [2040, 2044], "bonded_neighbours_Å": {"Si145": "H147 1.52, H146 1.52"}, "loewdin_charges_e": {"Si145": 0.29, "mean of all atoms": 0.05}, "homo_lumo_gap_eV": {"r²SCAN+rVV10": 2.58, "HSE06-D3(BJ)": 3.01}}, {"state": "the adsorbed complex", "is": "a minimum off the path, the lowest that was found with the gas whole, which may lie at another site", "energy_eV": -1.09, "lengths_Å": {"Si145–H143": 1.61, "Si145–Si11": 2.72}, "stiff_vibrations_per_cm": [1678, 2026, 2028, 2217], "bonded_neighbours_Å": {"Si11": "H143 1.67, C27 1.88, C23 1.88, Si12 2.34, Si145 2.72", "H143": "Si145 1.61, Si11 1.67", "Si145": "H146 1.52, H147 1.52, H143 1.61, Si11 2.72"}, "loewdin_charges_e": {"Si11": 0.74, "H143": -0.07, "Si145": 0.14, "mean of all atoms": 0.04}, "gap_eV": {"r²SCAN+rVV10": 2.37, "HSE06-D3(BJ)": 2.89}, "dipole_e_Å": -0.02}, {"state": "the path's start", "is": "no minimum, but the point from which DFT's free relaxation began, as the potential's search placed it", "energy_eV": -0.17, "lengths_Å": {"Si145–Si11": 4.22, "Si145–H143": 3.01, "Si11–H143": 1.5}}, {"state": "the path's end", "is": "a minimum", "energy_eV": -2.71, "lengths_Å": {"Si145–Si11": 2.35, "Si145–H143": 1.49, "Si11–H143": 3.13}, "stiff_vibrations_per_cm": [2185, 2197, 2199, 2222], "bonded_neighbours_Å": {"Si11": "C27 1.89, C23 1.90, Si145 2.35, Si12 2.38", "H143": "Si145 1.49", "Si145": "H147 1.48, H143 1.49, H146 1.49, Si11 2.35"}, "loewdin_charges_e": {"Si11": 0.5, "H143": -0.06, "Si145": 0.37, "mean of all atoms": 0.04}, "gap_eV": {"r²SCAN+rVV10": 2.49, "HSE06-D3(BJ)": 3.04}, "dipole_e_Å": 0.11}]}, "structures": {"about": "Positions in Å of the reacting groups and the atoms that hold them, with the vacuum along +z. The slab is periodic in its plane, so two bonded atoms may be printed a cell apart. The minima and saddles are r²SCAN+rVV10's.", "the path's start": "Si11 6.51 6.15 13.80; Si12 8.89 6.15 13.79; C23 6.17 4.61 12.77; C27 6.17 7.70 12.77; H143 5.82 6.15 15.12; Si145 6.60 6.71 17.98; H146 6.90 5.26 18.33; H147 5.21 6.60 18.60", "the path's end": "Si11 6.51 6.17 13.82; Si12 8.89 6.15 13.77; C23 6.17 4.61 12.78; C27 6.18 7.71 12.77; H143 6.42 4.98 16.71; Si145 6.11 6.31 16.13; H146 7.16 7.26 16.61; H147 4.80 6.78 16.65"}, "notes_on_the_results": {"doubts": ["The single point of the arriving gas has a force of 0.24 eV/Å, where the run that made its structure had 0.01."]}, "run_times": ["relaxations with the learned potential PET-MAD and D3(BJ) (144 atoms): 103 s on 8 vCPUs (AMD EPYC).", "search for the step's paths with the learned potential PET-MAD and D3(BJ) (147 atoms): 1,719 s on 16 vCPUs (Intel Xeon).", "r²SCAN+rVV10 relaxation in our DFT code, with the learned potential PET-MAD choosing the steps, 4 runs (144 to 147 atoms): 52 to 603 s each on 16 vCPUs (AMD EPYC, Intel Xeon).", "r²SCAN+rVV10 single point in our DFT code, with a search for lower electronic states, 6 runs (144 to 147 atoms): 103 to 1,582 s each on 16 vCPUs (AMD EPYC, Intel Xeon).", "r²SCAN+rVV10 relaxation of a molecule in our DFT code, with the learned potential PET-MAD choosing the steps (3 atoms): 16 s on 8 vCPUs (AMD EPYC).", "r²SCAN+rVV10 single point of a molecule in our DFT code, with a search for lower electronic states (3 atoms): 55 s on 8 vCPUs (AMD EPYC).", "r²SCAN+rVV10 search for saddles and their ends in our DFT code, with the learned potential PET-MAD choosing the steps (147 atoms): 2,103 s on 16 vCPUs (AMD EPYC).", "rev-vdW-DF2 single point of a molecule in our DFT code, with a search for lower electronic states (3 atoms): 14 s on 8 vCPUs (AMD EPYC).", "RPBE single point of a molecule in our DFT code, with a search for lower electronic states (3 atoms): 8 s on 8 vCPUs (AMD EPYC).", "HSE06-D3(BJ) single point of a molecule in our DFT code, with a search for lower electronic states (3 atoms): 20 s on 8 vCPUs (AMD EPYC).", "ωB97M-V single point of a molecule in our DFT code, with a search for lower electronic states (3 atoms): 45 s on 8 vCPUs (AMD EPYC).", "rev-vdW-DF2 single point in our DFT code, with a search for lower electronic states (144 atoms): 55 s on 16 vCPUs (AMD EPYC).", "RPBE single point in our DFT code, with a search for lower electronic states (144 atoms): 46 s on 16 vCPUs (AMD EPYC).", "HSE06-D3(BJ) single point in our DFT code, with a search for lower electronic states (144 atoms): 21 s on one H200.", "ωB97M-V single point in our DFT code, with a search for lower electronic states (144 atoms): 75 s on one H200.", "rev-vdW-DF2 single points on 2 structures in our DFT code, with a search for lower electronic states (147 atoms): 264 s on 16 vCPUs (AMD EPYC 9755).", "RPBE single points on 2 structures in our DFT code, with a search for lower electronic states (147 atoms): 195 s on 16 vCPUs (AMD EPYC 9755).", "HSE06-D3(BJ) single points on 2 structures in our DFT code, with a search for lower electronic states (147 atoms): 37 s on one H100.", "ωB97M-V single points on 2 structures in our DFT code, with a search for lower electronic states (147 atoms): 153 s on one H100.", "r²SCAN+rVV10 force constants by finite differences in our DFT code, 3 runs (144 to 147 atoms): 442 to 1,507 s each on 16 vCPUs (AMD EPYC, AMD EPYC 9755).", "r²SCAN+rVV10 force constants by finite differences in our DFT code (3 atoms): 43 s on 8 vCPUs (AMD EPYC)."]}